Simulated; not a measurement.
{"formula": "Ni2Rh4GaAl", "space_group": "P4/mmm", "property": "plasma frequency and Fermi velocity", "method": {"name": "r²SCAN", "program": "The DFT code and BoltzTraP2 26.3.1", "known_error": "In our tests on 28 metals, its plasma frequencies missed the measured ones by 13% in the median and were mostly too high, most of all in the magnets Fe and FeSn, at 1.7 and 2.6 times the measured."}, "notes": ["BoltzTraP2 interpolated the bands from 189 irreducible k-points. The sums over the Fermi surface are at 300 K, without spin–orbit coupling. The plasma frequency is Drude's, unscreened. All electrons are taken to have one mean free path λ, which isn't calculated. Correlations that make electrons heavier are left out.", "These are the figures of the magnetic order that is given, and can change much with that order.", "The remaining notes are on the crystal's structure and ground state.", "r²SCAN can give a metal moments that are too large, or that the real one lacks, and can choose the wrong order."], "structure": {"cell": {"a": 4.18, "c": 5.917}, "sites": [["Ni", "1a", 0, 0, 0], ["Ni", "1d", 0.5, 0.5, 0.5], ["Rh", "4i", 0, 0.5, 0.2489], ["Ga", "1b", 0, 0, 0.5], ["Al", "1c", 0.5, 0.5, 0]], "relaxed_in": "r²SCAN", "starting_structure": "a calculated one from the Open Quantum Materials Database"}, "values": {"plasma_frequency_eV": 4.58, "rms_fermi_velocity_1e5_m_per_s": 3.35, "resistivity_times_mean_free_path_1e-16_ohm_m2": 12.4, "lowest_plasma_frequency_eV": 4.51, "highest_plasma_frequency_eV": 4.61, "resistivity_times_mean_free_path_along_best_axis_1e-16_ohm_m2": 12.3, "resistivity_times_mean_free_path_along_worst_axis_1e-16_ohm_m2": 12.6, "spin_polarisation_of_current_percent": 59}, "ground_state": {"method": "r²SCAN", "program": "dft", "energy_above_hull_meV_per_atom": 10, "magnetic_order": "ferromagnetic"}, "notes_on_the_results": {"notes": ["The plasma frequency is 4.61 eV in the ab plane and 4.51 along c, with a root mean square of 4.58.", "The resistivity times λ is 12.3 × 10⁻¹⁶ Ω m² in the ab plane and 12.6 along c, with a harmonic mean of 12.4.", "The mean plasma frequency is 4.08 eV for the majority spin and 2.07 eV for the minority spin, which add in squares. In these sums the two spins have 0.07 and 0.85 states per eV and atom, with root-mean-square velocities of 10.5 and 1.58 × 10⁵ m/s. With one relaxation time, the current's spin polarisation is 59%, in favour of the majority spin."]}, "run_times": {"this_property": ["r²SCAN single point with band energies, 3 runs (8 atoms, 864 k-points, spin-polarised): from 11 s (bands at 84 k-points) to 23 s (bands at 320 k-points) on 16 vCPUs (AMD EPYC), summing to 51 s.", "BoltzTraP2, band interpolation and Boltzmann transport, 2 runs (8 atoms, 17 bands): 32 s (84 irreducible k-points) and 33 s (189 irreducible k-points) on 4 vCPUs (Intel Xeon).", "Together these used 18 vCPU-minutes."]}}